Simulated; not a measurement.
{"formula": "Al2SeS2", "space_group": "I4_1md", "property": "Seebeck coefficient against doping and temperature", "of": {"carriers": "holes"}, "method": {"name": "Boltzmann equation at a constant relaxation time, on r²SCAN's bands with spin–orbit coupling and without rVV10", "program": "The DFT code and BoltzTraP2 26.3.1", "known_error": "In our only tests with gaps over 1 eV in r²SCAN, on three oxides and TiCoSb, whose gaps reach 2.2 eV, it fell short of all 14 measured coefficients, typically by a third."}, "notes": ["BoltzTraP2 interpolated the bands from 121 k-points that symmetry leaves distinct, and misses further points near the edges by about 1 meV.", "Each mass is that of one parabolic band with as many holes and the same conductivity or Seebeck coefficient.", "The values without an axis are for grains of all orientations side by side.", "While one sign of carrier conducts, the coefficient depends on how the relaxation time changes with energy, and not on its length. The second set of values has scattering in proportion to the density of states, which in doped crystals missed measurements by more, nearly always falling short, and sometimes had the wrong sign.", "Doping only moves the Fermi level in the static crystal's bands, which is crude at 10²¹ per cm³. Phonon drag and polarons are left out, and whether the crystal can be so doped or so heated isn't calculated.", "The remaining notes are on the crystal's structure and ground state.", "The gap in r²SCAN+rVV10 is typically 20 to 30% too narrow, by our tests."], "caution": "Some of these results are doubtful; see the notes after them.", "values": {"net_doping_per_cm3": [1e+18, 1e+19, 1e+20, 1e+21], "seebeck_coefficient_microvolt_per_K": {"300 K": [701, 503, 306, 121], "600 K": [772, 574, 376, 181], "900 K": [807, 608, 410, 213]}, "seebeck_coefficient_with_scattering_by_density_of_states_microvolt_per_K": {"300 K": [630, 432, 238, 71], "600 K": [732, 534, 337, 152], "900 K": [789, 591, 393, 203]}, "seebeck_coefficient_by_axis_microvolt_per_K": {"a": {"300 K": [702, 504, 307, 120], "600 K": [770, 571, 373, 177], "900 K": [802, 604, 406, 208]}, "c": {"300 K": [693, 495, 300, 130], "600 K": [794, 596, 399, 210], "900 K": [841, 643, 445, 250]}}, "conductivity_over_relaxation_time_1e18_per_ohm_m_s": {"300 K": [0.0096, 0.095, 0.93, 7.5], "600 K": [0.0058, 0.058, 0.57, 5.0], "900 K": [0.0043, 0.043, 0.42, 3.9]}, "conductivity_over_relaxation_time_by_axis_1e18_per_ohm_m_s": {"a": {"300 K": [0.013, 0.13, 1.3, 10], "600 K": [0.0079, 0.079, 0.77, 6.7], "900 K": [0.0057, 0.057, 0.56, 5.1]}, "c": {"300 K": [0.0026, 0.026, 0.25, 1.9], "600 K": [0.0017, 0.017, 0.16, 1.5], "900 K": [0.0014, 0.014, 0.14, 1.3]}}, "fermi_level_below_the_valence_band_top_eV": {"300 K": [-0.15, -0.09, -0.03, 0.05], "600 K": [-0.37, -0.25, -0.13, 0.0], "900 K": [-0.6, -0.42, -0.24, -0.05]}, "conductivity_mass_in_electron_masses": {"300 K": [2.9, 3.0, 3.0, 3.8], "600 K": [4.9, 4.9, 4.9, 5.6], "900 K": [6.6, 6.6, 6.7, 7.3]}, "seebeck_mass_in_electron_masses": {"300 K": [5.0, 5.0, 5.0, 4.6], "600 K": [4.3, 4.3, 4.3, 4.0], "900 K": [3.8, 3.8, 3.8, 3.6]}, "highest_power_factor_over_relaxation_time_1e10_W_per_m_K2_s": {"300 K": 13, "600 K": 16, "900 K": 17}, "doping_at_that_power_factor_per_cm3": {"300 K": 5e+20, "600 K": 9e+20, "900 K": 1e+21}, "seebeck_coefficient_at_that_power_factor_microvolt_per_K": {"300 K": 178, "600 K": 190, "900 K": 213}, "gap_of_these_bands_eV": 3.3}, "structure": {"cell": {"a": 6.825, "c": 10.322}, "sites": [["Al", "8b", 0, 0.2252, 0], ["Se", "4a", 0, 0, 0.6149], ["S", "8b", 0, 0.253, 0.219]], "relaxed_in": "r²SCAN+rVV10", "starting_structure": "a calculated one, made by putting other elements into a structure from the Materials Project or the Crystallography Open Database and relaxing it with the learned potential PET-OMat"}, "ground_state": {"method": "r²SCAN+rVV10", "program": "dft", "energy_above_hull_meV_per_atom": 20, "magnetic_order": "none"}, "notes_on_the_results": {"notes": ["The bands have a gap of 3.30 eV, against a gap of 3.33 eV without spin–orbit coupling.", "Within 0.3 eV of their top, the valence bands have maxima at a point near k = (0.37, 0.37, 0) (4 valleys, in one spin–orbit branch), at a point near k = (0.37, 0.36, 0.01) (4 valleys, in one spin–orbit branch, 0.04 eV lower), at Γ (one valley, 0.09 eV lower), at Γ (one valley, 0.18 eV lower) and further off at other points. Here k is in the reciprocal axes of the conventional cell. Valleys with a barrier of under 15 meV between them count as one. Where the coupling parts the spins, a valley that is named for a point may lie beside it.", "The highest power factor is sought among the dopings of 10¹⁷ to 10²¹ per cm³ that give the coefficient the carriers' own sign, and leave the Fermi level within 0.5 eV of the gap. At 900 K it is still rising at one of those limits."]}, "run_times": {"this_property": ["r²SCAN single point, 2 runs (10 atoms): 13 s (75 k-points) and 13 s (200 k-points) on 4 vCPUs (AMD EPYC).", "r²SCAN single point with band energies, 2 runs (10 atoms, 75 k-points): 13 s (bands at 35 k-points) and 13 s (bands at 10 k-points) on 4 vCPUs (AMD EPYC).", "r²SCAN+SOC single point with band energies, 3 runs (10 atoms, 75 k-points): from 9 s (bands at 22 k-points) to 22 s (bands at 112 k-points) on 16 vCPUs, summing to 42 s.", "BoltzTraP2, band interpolation and Boltzmann transport (10 atoms, 20 bands, 121 irreducible k-points): 7 s on 4 vCPUs (Intel Xeon).", "BoltzTraP2, band interpolation and search for valleys (10 atoms, 20 bands, 121 irreducible k-points): 2 s on 4 vCPUs (Intel Xeon).", "Together these used 15 vCPU-minutes."]}}